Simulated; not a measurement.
{"formula": "LaIr2Sn2", "space_group": "P2_1/m", "property": "electric field gradients and quadrupole couplings", "method": {"name": "r²SCAN", "program": "dft", "known_error": "These runs use's own PAW data, which differ from the ground state's."}, "notes": ["The gradients are for atoms at rest. Vzz is the tensor's principal value of largest size. A coupling is the size of eQVzz/h, for the isotope's tabulated quadrupole moment Q (Stone, IAEA, INDC(NDS)-0833, 2021). A site's number counts its element's sites in the structure's order.", "Spin–orbit coupling is left out, which can move the gradients at and beside Ir and Sn. In our tests it moved some heavy elements' by next to nothing, and Bi's in Bi₂Se₃ by over half."], "caution": "Some of these results are doubtful; see the notes after them.", "values": {"sites": {"La": {"Vzz_1e21_V_per_m2": 6.78, "asymmetry": 0.44, "isotope": "139La", "quadrupole_coupling_size_MHz": 33.8, "highest_NQR_line_MHz": 7.09}, "Ir1": {"Vzz_1e21_V_per_m2": -4.72, "asymmetry": 0.51, "Vzz_axis": "along c (towards a neighbouring Sn)", "isotope": "191Ir", "quadrupole_coupling_size_MHz": 93.1, "highest_NQR_line_MHz": 48.5}, "Ir2": {"Vzz_1e21_V_per_m2": 19.0, "asymmetry": 0.56, "Vzz_axis": "towards a neighbouring La", "isotope": "191Ir", "quadrupole_coupling_size_MHz": 374, "highest_NQR_line_MHz": 196}, "Sn1": {"Vzz_1e21_V_per_m2": -7.69, "asymmetry": 0.08}, "Sn2": {"Vzz_1e21_V_per_m2": -7.84, "asymmetry": 0.31}}}, "structure": {"cell": {"a": 4.694, "b": 4.52, "c": 10.543, "beta": 95.29}, "sites": [["La", "2e", 0.2064, 0.25, 0.2529], ["Ir", "2e", 0.2815, 0.25, 0.6318], ["Ir", "2e", 0.851, 0.25, 0.0043], ["Sn", "2e", 0.3296, 0.25, 0.8803], ["Sn", "2e", 0.7544, 0.25, 0.5033]], "relaxed_in": "r²SCAN", "starting_structure": "a calculated one from the Alexandria database"}, "ground_state": {"method": "r²SCAN", "program": "dft", "energy_above_hull_meV_per_atom": 19, "magnetic_order": "none"}, "notes_on_the_results": {"notes": ["By Löwdin's projections in the DFT code, Ir1's d orbitals hold 8.23 electrons, and dxy + dx²−y² − (dxz + dyz)/2 − dz² is −0.05, with z along the axis of Vzz; Ir2's d orbitals hold 8.15 electrons, and dxy + dx²−y² − (dxz + dyz)/2 − dz² is −0.13, with z along the axis of Vzz. These counts move charge from anions to cations, so they compare only between sites with like neighbours, and to about 0.03 electron. A positive imbalance makes Vzz more positive, but uneven p orbitals, which aren't counted, often outweigh it.", "The gradient at Ir1 and Ir2 is less sure than the known error says.", "At La, Sn1 and Sn2, a coarser mesh of k-points may change the gradient by up to a quarter, or by 0.04 × 10²¹ V/m² where it is small.", "The remaining notes are on the crystal's structure and ground state.", "The crystal lies 19 meV per atom above another structure of this formula, one built by analogy with a form of LaIr₂Ge₂, in space group P4/nmm."]}, "run_times": {"this_property": ["r²SCAN single point with electric field gradients (10 atoms, 1,872 k-points): 91 s on 16 vCPUs (Intel Xeon).", "r²SCAN single point with electric field gradients on a coarser k-mesh as a check (10 atoms, 864 k-points): 78 s on 4 vCPUs (Intel Xeon).", "r²SCAN single point (10 atoms, 432 k-points): 20 s on 16 vCPUs (Intel Xeon).", "Together these used 35 vCPU-minutes."]}}